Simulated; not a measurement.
{"formula": "Ba7AuBi2O2", "space_group": "I4/mmm", "property": "Bader charges", "method": {"name": "r²SCAN+rVV10, with Bader's analysis of the density", "program": "our DFT code", "known_error": "In our tests on over 100 crystals, our DFT code's and VASP's mean charges of an element differed by 0.01 e in the median, and by about 0.3 e at most, in perchlorates, where our DFT code's match a calculation with all the electrons."}, "notes": ["Sites are numbered by element in the order of the structure's list, and are given only where an element's atoms differ by 0.05 e or more.", "A Bader charge is not an oxidation state: in a salt it's usually smaller, and in an alloy it also counts how the atoms share the space.", "Our own script averages the atoms' charges, and gives any maximum of the density on a bond between two like atoms of a non-metal or metalloid to those atoms.", "Electrons between the atoms, as in an electride, count as an atom's unless the density has a maximum there.", "The values leave out spin–orbit coupling.", "The remaining notes are on the crystal's structure and ground state.", "r²SCAN+rVV10 can give a metal moments that are too large, or that the real one lacks, and can choose the wrong order."], "caution": "The crystal's structure or ground state is in some doubt; see the notes after the results.", "values": {"mean_charges_e": {"Ba": 1.25, "Au": -2.07, "Bi": -1.85, "O": -1.49}, "charges_of_unlike_sites_e": {"Ba1": 1.16, "Ba2": 1.32, "Ba3": 1.24}, "mean_basin_volumes_Å3": {"Ba": 29.3, "Au": 50.1, "Bi": 61.2, "O": 16.3}}, "structure": {"cell": {"a": 5.321, "c": 28.943}, "sites": [["Ba", "2a", 0, 0, 0], ["Ba", "4e", 0, 0, 0.1984], ["Ba", "8g", 0, 0.5, 0.0918], ["Au", "2b", 0, 0, 0.5], ["Bi", "4e", 0, 0, 0.3214], ["O", "4e", 0, 0, 0.0944]], "relaxed_in": "r²SCAN+rVV10", "starting_structure": "a calculated one from the Alexandria database"}, "ground_state": {"method": "r²SCAN+rVV10", "program": "our DFT code", "energy_above_hull_meV_per_atom": 48, "magnetic_order": "antiferromagnetic"}, "notes_on_the_results": {"notes": ["The remaining notes are on the crystal's structure and ground state.", "The ground state's bands, in r²SCAN+rVV10, touch or overlap only slightly, and that functional can close a real gap.", "The ground state leaves out spin–orbit coupling, which would change its few states at the Fermi level."]}, "run_times": {"this_property": ["Our DFT code, r²SCAN+rVV10 single point with Bader charges (24 atoms, 144 k-points, spin-polarised): 2.8 min on 16 vCPUs (AMD EPYC)."]}}